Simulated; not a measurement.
{"series": "RuCl4* + AlH2* → AlH2Cl* + RuCl3*, on the clean faces of conductors", "what_changes": "the face", "about": "These values are gathered from the members' own records, and the series may have further members that aren't given here. A pair of members is compared in the methods that have both. The methods disagree on it if two put it in opposite orders, each by more than any stated margin, and it's otherwise too close to tell if one is within that margin. Signs are counted likewise. A percentage is null where the mean size is within the margin. Agreement between methods doesn't show that they're right.", "quantities": [{"quantity": "the reaction's energy, in eV", "methods_and_checks": ["Plane-wave PAW DFT. rev-vdW-DF2 made the structures and vibrations, from starts that learned potentials proposed, and r²SCAN+rVV10, optB88-vdW and RPBE are single points on those structures. optB88-vdW is close kin to rev-vdW-DF2, so their agreement shows little, and RPBE has no dispersion, so it binds large fragments too weakly. A star marks what is adsorbed. Each fragment is alone in its cell on a clean face, where a film that grows is crowded and rough. Energies are electronic, with no zero-point energy unless they say so. Against 9 binding energies of H, O and small molecules on Ru, Rh and Ir, derived from measurements, the mean absolute error was 0.33 eV (29% of the mean size) in rev-vdW-DF2, 0.49 (43%) in r²SCAN+rVV10, 0.33 (29%) in optB88-vdW and 0.29 (25%) in RPBE. In rev-vdW-DF2, all of them were too strong. RPBE's error is mostly that of NH₃ and two alkanes, which it binds too weakly or not at all. In rev-vdW-DF2, 7 differences between them of over 0.2 eV (0.61 on average) were 25% off, and 100% had the right sign. So rev-vdW-DF2 missed our pass mark (0.2 eV and 25%, with differences under 50% off and 85% right in sign). Trends between faces are barely tested. No measured case had a halogen, a precursor or a large ligand, or was on Mo or a compound. In all 26 whole reactions that were checked against tabulated enthalpies (of metal halides, carbonyls and RuO₄), all four methods put the way from the gaseous precursor to the film too far uphill, by a mean 1.6 to 1.9 eV a molecule (47% to 57% of the mean size). Their spread doesn't show this error, and how it's shared among the steps is unknown."], "members": [{"member": "Ru(0001)", "rev-vdW-DF2": -0.36, "r²SCAN+rVV10": -0.32, "optB88-vdW": -0.37, "RPBE": -0.75}, {"member": "RuAl(100)", "note": "RuCl3* is 0.34 eV higher in rev-vdW-DF2 in the lowest pose found with no bond past the usual limit.", "rev-vdW-DF2": -0.42, "r²SCAN+rVV10": -0.48, "optB88-vdW": -0.46, "RPBE": -0.63}, {"member": "RuAl(110)", "rev-vdW-DF2": -0.49, "r²SCAN+rVV10": -0.58, "optB88-vdW": -0.39, "RPBE": -0.63}], "agreement": {"margin": 0.05, "all methods but RPBE": {"on_each_member's_sign": {"agree": 3, "disagree": 0}, "on_each_pair's_order": {"agree": 1, "disagree": 1, "too_close_to_tell": 1}}, "all methods": {"on_each_member's_sign": {"agree": 3, "disagree": 0}, "on_each_pair's_order": {"agree": 0, "disagree": 3}}, "r²SCAN+rVV10 against rev-vdW-DF2": {"on_each_member's_sign": {"agree": 3, "disagree": 0}, "on_each_pair's_order": {"agree": 3, "disagree": 0}, "mean_difference": -0.0367, "mean_absolute_difference_as_percent_of_the_mean_size": 15.0, "mean_absolute_difference_in_changes_between_members_as_percent_of_their_mean_size": 100.0}, "optB88-vdW against rev-vdW-DF2": {"on_each_member's_sign": {"agree": 3, "disagree": 0}, "on_each_pair's_order": {"agree": 1, "disagree": 1, "too_close_to_tell": 1}, "mean_difference": 0.0167, "mean_absolute_difference_as_percent_of_the_mean_size": 11.8, "mean_absolute_difference_in_changes_between_members_as_percent_of_their_mean_size": 107.7}, "RPBE against rev-vdW-DF2": {"on_each_member's_sign": {"agree": 3, "disagree": 0}, "on_each_pair's_order": {"agree": 0, "disagree": 2, "too_close_to_tell": 1}, "mean_difference": -0.247, "mean_absolute_difference_as_percent_of_the_mean_size": 58.3, "mean_absolute_difference_in_changes_between_members_as_percent_of_their_mean_size": 192.3}}}, {"quantity": "the barrier, as the rise from the reactants to the highest of them, the top and the products, in eV", "methods_and_checks": ["Plane-wave PAW DFT. rev-vdW-DF2 made the structures and vibrations, from starts that learned potentials proposed, and r²SCAN+rVV10, optB88-vdW and RPBE are single points on those structures. optB88-vdW is close kin to rev-vdW-DF2, so their agreement shows little, and RPBE has no dispersion, so it binds large fragments too weakly. A star marks what is adsorbed. Each fragment is alone in its cell on a clean face, where a film that grows is crowded and rough. Energies are electronic, with no zero-point energy unless they say so. Against 15 barriers of small molecules on Ru, Rh, Ir and NiAl, derived from measurements (three are those of functionals that match molecular beams, one of them RPBE), the mean absolute error was 0.41 eV (46% of the mean size) in rev-vdW-DF2, 0.50 (55%) in r²SCAN+rVV10, 0.35 (39%) in optB88-vdW and 0.16 (18%) in RPBE. On average rev-vdW-DF2 put the 7 from the gas 0.56 eV (77%) too low, the 5 splittings on the surface 0.29 eV (31%) too low and the 3 recombinations 0.28 eV (22%) too high. In rev-vdW-DF2, 29 differences between them of over 0.2 eV (0.87 on average) were 58% off, and 86% had the right sign. So rev-vdW-DF2 missed our pass mark (0.2 eV and 25%, with differences under 50% off and 85% right in sign). RPBE met it. Trends between faces are barely tested. No measured case had a halogen, a precursor or a large ligand, or was on Mo or a silicide. In all 26 whole reactions that were checked against tabulated enthalpies (of metal halides, carbonyls and RuO₄), all four methods put the way from the gaseous precursor to the film too far uphill, by a mean 1.6 to 1.9 eV a molecule (47% to 57% of the mean size). Their spread doesn't show this error, and how it's shared among the steps is unknown."], "members": [{"member": "Ru(0001)", "note": "Further bonds part past its top.", "rev-vdW-DF2": 0.39, "r²SCAN+rVV10": 0.45, "optB88-vdW": 0.39, "RPBE": 0.49}, {"member": "RuAl(100)", "note": "RuCl3* is 0.34 eV higher in rev-vdW-DF2 in the lowest pose found with no bond past the usual limit.", "rev-vdW-DF2": 0.74, "r²SCAN+rVV10": 0.77, "optB88-vdW": 0.69, "RPBE": 0.88}, {"member": "RuAl(110)", "note": "Further bonds part past its top.", "rev-vdW-DF2": 0.81, "r²SCAN+rVV10": 0.81, "optB88-vdW": 0.83, "RPBE": 1.02}], "agreement": {"margin": 0.05, "all methods but RPBE": {"on_each_member's_sign": {"agree": 3, "disagree": 0}, "on_each_pair's_order": {"agree": 2, "disagree": 0, "too_close_to_tell": 1}}, "all methods": {"on_each_member's_sign": {"agree": 3, "disagree": 0}, "on_each_pair's_order": {"agree": 2, "disagree": 0, "too_close_to_tell": 1}}, "r²SCAN+rVV10 against rev-vdW-DF2": {"on_each_member's_sign": {"agree": 3, "disagree": 0}, "on_each_pair's_order": {"agree": 2, "disagree": 0, "too_close_to_tell": 1}, "mean_difference": 0.03, "mean_absolute_difference_as_percent_of_the_mean_size": 4.6, "mean_absolute_difference_in_changes_between_members_as_percent_of_their_mean_size": 14.3}, "optB88-vdW against rev-vdW-DF2": {"on_each_member's_sign": {"agree": 3, "disagree": 0}, "on_each_pair's_order": {"agree": 3, "disagree": 0}, "mean_difference": -0.01, "mean_absolute_difference_as_percent_of_the_mean_size": 3.6, "mean_absolute_difference_in_changes_between_members_as_percent_of_their_mean_size": 16.7}, "RPBE against rev-vdW-DF2": {"on_each_member's_sign": {"agree": 3, "disagree": 0}, "on_each_pair's_order": {"agree": 3, "disagree": 0}, "mean_difference": 0.15, "mean_absolute_difference_as_percent_of_the_mean_size": 23.2, "mean_absolute_difference_in_changes_between_members_as_percent_of_their_mean_size": 26.2}}}]}